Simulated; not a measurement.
{"formula": "Zr3Al", "space_group": "Pm-3m", "property": "relaxed structure and ground state", "method": {"name": "BEEF-vdW", "program": "VASP 6.6.1", "in_general": "The crystal is relaxed with density functional theory in VASP, a plane-wave PAW code, using BEEF-vdW, a nonlocal van der Waals functional that was trained on molecules, solids and surfaces, with spin. DFT starts from a learned potential's guess (PET-MAD or PET-OMat) where that lies near the starting structure, and from the starting structure too where the guess goes far. A few collinear magnetic orders are tried wherever a moment survives, and the relaxation keeps the starting symmetry unless such an order lowers it. All this is at 0 K, for perfectly ordered crystals, without zero-point energy, spin–orbit coupling or a Hubbard U. VASP gives the energies, forces and stresses, and our own optimiser moves the atoms and the cell, with the stress corrected for the finite cutoff."}, "structure": {"cell": {"a": 4.384}, "sites": [["Zr", "3c", 0, 0.5, 0.5], ["Al", "1a", 0, 0, 0]], "relaxed_in": "BEEF-vdW", "starting_structure": "a calculated one from the Materials Project", "before_relaxation": {"space_group": "Pm-3m", "cell": {"a": 4.377}, "sites": [["Zr", "3c", 0, 0.5, 0.5], ["Al", "1a", 0, 0, 0]]}}, "values": {"volume_Å3_per_atom": 21.06, "density_g_per_cm3": 5.93, "formation_energy_eV_per_atom": -0.299, "band_gap_eV": 0.0, "magnetic_order": "none"}, "notes_on_the_results": {"notes": ["Relaxed Zr₃Al: space group Pm-3m, 4 atoms in the primitive cell, 21.06 Å³ per atom, 5.93 g/cm³", "Neighbours: Zr has 8 Zr at 3.10 Å and 4 Al at 3.10 Å [cuboctahedron]. Al has 12 Zr at 3.10 Å [cuboctahedron].", "Formation energy: −0.299 eV per atom, from hcp Zr (space group P6_3/mmc) and fcc Al (space group Fm-3m).", "Magnetism: no moments. No lower state came from starting with parallel or opposed spins.", "Band gap (BEEF-vdW): none, so it is a metal. The density of states at the Fermi level, averaged over about 0.1 eV, is 0.72 per eV per atom."]}, "run_times": {"this_calculation": ["VASP, BEEF-vdW single point, 9 runs (light settings): from 18 s (4 atoms, 250 k-points) to 1.7 min (8 atoms, 216 k-points, spin-polarised) on 16 vCPUs, summing to 6.7 min.", "The learned potential PET-OMat, finite-difference Hessian to precondition DFT's relaxation, 2 runs (4 atoms): 10 to 11 s each on 4 vCPUs (AMD EPYC).", "VASP, BEEF-vdW relaxation, 2 runs (4 atoms): 57 s (256 k-points, 4 steps) and 1.7 min (1,372 k-points, 3 steps) on 16 vCPUs (AMD EPYC).", "VASP, BEEF-vdW single point with band energies (4 atoms, 9×9×9 k-mesh, bands at 68 k-points): 36 s on 16 vCPUs (Intel Xeon).", "Together these used 2.7 vCPU-hours."]}}